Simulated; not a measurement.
{"subject": "A step of wet etching: the Si–O bond of Si(CH₃)–O at a corner of the cage Si₄O₆, whose other corners bear H, attacked in water by F⁻, with 3 further water molecules", "context": "The cluster is a free molecule that stands for one site of a low-k organosilicate, with no lattice to hold it. The etchant is met in ammonium fluoride and buffered HF. Clusters and etchants are crossed systematically, so this needn't be a workable etch, and one step's rate isn't a film's etch rate.", "cluster_smiles": "C[Si:1]12O[SiH]3O[SiH](O[SiH](O3)[O:2]1)O2", "etchant_smiles": "[F-:3]", "numbered_atoms": "1 is the centre, 2 leaves it, and 3 or an atom like it attacks. Protons on N, O, S and halogens are free to move, so the names are of the starting forms.", "total_charge": -1, "method": {"search": "A learned potential (OrbMol-v2), with a correction for the solvent that we fitted to DFT, searched at random for the complexes, intermediates and saddles, with protons passing directly or by way of the other molecules. It kept only paths on which the named etchant breaks the named bond, though a water may bind the centre too, and which leave the cluster's other bonds whole. So an attack by another of the molecules, on another bond or on a capping group may be faster. Most of that search ran on a quicker network that we taught to copy the potential, which then refined the lowest. All structures are closed shells, so no path by way of radicals, or of the solid's own electrons and holes, was searched.", "structures_and_vibrations": "B3LYP-D4 in PySCF, in a C-PCM continuum of water with SMD's radii (but at least 2 Å for metals), then converged the lowest candidates, followed each saddle downhill to both its ends by relaxations in short steps, and gave the vibrations, by differences of its forces. Its basis is def2-SVP on H to F, and def2-TZVP on heavier atoms without the main groups' f functions, with diffuse functions on N, chalcogens and halogens. Every structure, vibration and energy here is from DFT or beyond. ", "energies": "Final energies are single points by PySCF, in the def2-TZVPD basis with density fitting, in SMD's continuum of water at 25 °C, with SMD18's radii for Br and I and at least 2 Å for each metal. Elements past Kr have def2's scalar-relativistic core potentials, and there is no other relativity, no spin–orbit coupling and no counterpoise correction. The second continuum is C-PCM, with 1.2 times the van der Waals radii (1.32 Å for H, and at least 2.4 Å for metals) and no surface tensions. The values in a vacuum are on the same structures. There most ions with two or more negative charges don't bind their last electrons, which only the basis holds in. CCSD(T) is a composite estimate of its basis limit in a vacuum, with ωB97M-V's solvation energy added: Hartree–Fock in quadruple zeta, MP2's correlation extrapolated from triple and quadruple zeta (both by PySCF), and Psi4's DLPNO-CCSD(T) less its local MP2 in triple zeta, with its normal cut-offs, but for a tight one on pairs and looser ones on triples. The bases are jun-cc-pV(n+d)Z for H, B to F and Al to Cl, cc-pwCVnZ for the d block, and aug-cc-pwCVnZ less its highest diffuse shell for the heavier p block, with core potentials from Cu on. The d block's outer cores and the heavier p block's d shells are correlated, and other cores are frozen. On 14 small reactions of ours, the local approximation was 0.014 eV (0.6% of their mean size) from canonical CCSD(T) on average, and at most 0.04 eV (3%), and bound every complex a little too weakly.", "charges_and_bond_orders": "Charges, Wiberg's bond orders (both in intrinsic atomic orbitals) and frontier levels are ωB97M-V's in SMD. Atoms are numbered by their lines in that point's own structure, and angles are in degrees.", "free_energies": "A free energy adds to each method's energy the zero-point and thermal terms of a rigid rotor and harmonic oscillator, with Grimme's free-rotor entropy for soft modes, at 1 mol/L. Each state is the lowest arrangement that was found for it, with no symmetry number or entropy of conformers, so values are for one bond. Changes of conformer and of hydrogen bonds, the moves of protons away from an intermediate's centre or within the reactants' and products' complexes, and a metal's uptake of water are all taken to be fast.", "barriers_and_rates": "The barrier is the largest rise in free energy along the path, from the separate reactants, their complex, or any intermediate that is reached before that rise's top. B3LYP-D4, with estimated thermal terms, judges which minima off the path are so reached. But where such a minimum seemed deep enough to raise the barrier, and its way in lay within about 30 kJ/mol of that top, ωB97M-V at 25 °C settles it for all methods. Every method's barrier is along the path that is lowest by ωB97M-V, which needn't be its own lowest. Rates are Eyring's, with no tunnelling or recrossing. The continuum is that of pure water at 25 °C at every temperature, which is a rough stand-in for a hot or concentrated bath, and its own entropy is counted in the energy. Bringing molecules together costs a gas's entropy here, so a barrier from the separate reactants probably grows too fast with temperature, by roughly 15 kJ/mol in 100 K, and these rates give no reliable activation energy."}, "known_errors": "These calculations missed their check against measurements, in every method. On 31 measured rates of molecules in water, ωB97M-V's barriers are 13 kJ/mol (17%) off on average, which is over a hundredfold in rate. It orders 49 of 53 clearly different pairs of molecules' rates rightly, but its differences are about as far off as the measured ones are large. Against 19 etch rates of Si, Ge and their compounds, each taken as one site's barrier, it's 27 kJ/mol (30%) off, and orders only 16 of 21 clear pairs rightly, so it doesn't predict selectivities. Its 22 activation energies are 30 kJ/mol (51%) too low on average. No molecule tested an oxidation, fluoride's attack on Si, or any bond of Si or Ge but Si–O, and nothing tested HfO₂, ZrO₂, a low-k film or any III–V compound but AlN. For Si–O bonds, ωB97M-V's barriers are 13 kJ/mol (19%) too high on average for four methylsiloxanes with H₃O⁺ and OH⁻, but 30 (30%) too low against six etch rates of silica. In our own tests, three new searches in place of the one, with an earlier and less thorough way of following them up, moved 102 barriers by 4 kJ/mol (6%) on average, 13 of them by over 10, and by at most 26. Converging and vibrating the structures again in a triple-zeta basis on every atom moved 21 smaller cases' barriers by 1.2 kJ/mol (1.4%) on average, and by at most 4. The forces leave out the grid's response. Adding it, on a finer grid, moved 34 structures' free energies by 0.3 kJ/mol on average (0.4% of a typical barrier), and by at most 3.", "separate_reactants": {"about": "The zero of every level is the cluster alone at 1 mol/L, and the etchant together with its waters at 1 mol/L, each in the continuum.", "cluster": {"centre": "Si2", "centre's_charge": 1.81, "centre's_neighbours": [{"atoms": "Si2–O10", "group": "O(Si), which leaves", "length_ang": 1.669, "bond_order": 0.7, "charge": -1.01, "hydrogen_bonds_accepted": 0}, {"atoms": "Si2–C1", "group": "CH₃", "length_ang": 1.817, "bond_order": 0.87, "charge": -0.92, "angle_from_the_leaving_atom": 115}, {"atoms": "Si2–O3", "group": "O(Si)", "length_ang": 1.669, "bond_order": 0.7, "charge": -1.01, "hydrogen_bonds_accepted": 0, "angle_from_the_leaving_atom": 104}, {"atoms": "Si2–O11", "group": "O(Si)", "length_ang": 1.669, "bond_order": 0.7, "charge": -1.01, "hydrogen_bonds_accepted": 0, "angle_from_the_leaving_atom": 104}], "highest_filled_eV": -11.878, "lowest_empty_eV": 0.88}, "etchant_with_its_waters": {"molecules": "F⁻ + 3 H₂O", "highest_filled_eV": -11.043, "imaginary_modes_counted_as_real_per_cm": ["44i"]}}, "mechanism": "associative: the centre takes a new group, and the bond breaks afterwards", "lowest_path_found": [{"point": "the reactants' complex", "molecules": "Si₄CH₆O₆ + F⁻ + 3 H₂O", "free_energy_at_25_C_kJ_per_mol": {"ωB97M-V": 40.8, "PBE0-D3(BJ)": 37.7, "r²SCAN-D4": 37.6, "LC-ωPBE-D3(BJ)": 42.2, "ωB97M-V in C-PCM": 43.6}, "energy_without_thermal_terms_by_ωB97M-V_kJ_per_mol": -27.3, "centre": "Si2", "centre's_charge": 1.8, "centre's_neighbours": [{"atoms": "Si2–O10", "group": "O(Si), which leaves", "length_ang": 1.664, "bond_order": 0.71, "charge": -1.0, "hydrogen_bonds_accepted": 0}, {"atoms": "Si2–C1", "group": "CH₃", "length_ang": 1.815, "bond_order": 0.88, "charge": -0.92, "angle_from_the_leaving_atom": 116}, {"atoms": "Si2–O3", "group": "O(Si)", "length_ang": 1.672, "bond_order": 0.69, "charge": -1.0, "hydrogen_bonds_accepted": 1, "angle_from_the_leaving_atom": 104}, {"atoms": "Si2–O11", "group": "O(Si)", "length_ang": 1.672, "bond_order": 0.69, "charge": -1.0, "hydrogen_bonds_accepted": 1, "angle_from_the_leaving_atom": 104}]}, {"point": "saddle 1", "what": "Between the two ends of its descents, Si2–F12 forms.", "unstable_mode_per_cm": "96i", "that_mode_mostly_changes": ["Si2–F12"], "free_energy_at_25_C_kJ_per_mol": {"ωB97M-V": 42.0, "PBE0-D3(BJ)": 49.1, "r²SCAN-D4": 40.9, "LC-ωPBE-D3(BJ)": 48.5, "ωB97M-V in C-PCM": 47.3}, "energy_without_thermal_terms_by_ωB97M-V_kJ_per_mol": -21.9, "centre": "Si2", "centre's_charge": 1.77, "centre's_neighbours": [{"atoms": "Si2–O10", "group": "O(Si), which leaves", "length_ang": 1.715, "bond_order": 0.63, "charge": -1.02, "hydrogen_bonds_accepted": 0}, {"atoms": "Si2–C1", "group": "CH₃", "length_ang": 1.833, "bond_order": 0.87, "charge": -0.89, "angle_from_the_leaving_atom": 104}, {"atoms": "Si2–O3", "group": "O(Si)", "length_ang": 1.675, "bond_order": 0.69, "charge": -1.0, "hydrogen_bonds_accepted": 0, "angle_from_the_leaving_atom": 99}, {"atoms": "Si2–O11", "group": "O(Si)", "length_ang": 1.676, "bond_order": 0.69, "charge": -1.0, "hydrogen_bonds_accepted": 0, "angle_from_the_leaving_atom": 99}, {"atoms": "Si2–F12", "group": "F", "length_ang": 2.413, "bond_order": 0.14, "charge": -0.64, "hydrogen_bonds_accepted": 3, "angle_from_the_leaving_atom": 177}]}, {"point": "intermediate 1", "what": "an adduct", "molecules": "Si₄CH₆O₆F⁻ + 3 H₂O", "free_energy_at_25_C_kJ_per_mol": {"ωB97M-V": 24.2, "PBE0-D3(BJ)": 31.0, "r²SCAN-D4": 23.6, "LC-ωPBE-D3(BJ)": 31.6, "ωB97M-V in C-PCM": 24.9}, "energy_without_thermal_terms_by_ωB97M-V_kJ_per_mol": -46.4, "centre": "Si2", "centre's_charge": 1.78, "centre's_neighbours": [{"atoms": "Si2–O10", "group": "O(Si), which leaves", "length_ang": 1.698, "bond_order": 0.66, "charge": -1.01, "hydrogen_bonds_accepted": 0}, {"atoms": "Si2–C1", "group": "CH₃", "length_ang": 1.862, "bond_order": 0.82, "charge": -0.89, "angle_from_the_leaving_atom": 125}, {"atoms": "Si2–O3", "group": "O(Si)", "length_ang": 1.719, "bond_order": 0.63, "charge": -1.0, "hydrogen_bonds_accepted": 1, "angle_from_the_leaving_atom": 109}, {"atoms": "Si2–O11", "group": "O(Si)", "length_ang": 1.877, "bond_order": 0.46, "charge": -1.02, "hydrogen_bonds_accepted": 1, "angle_from_the_leaving_atom": 91}, {"atoms": "Si2–F12", "group": "F", "length_ang": 1.755, "bond_order": 0.45, "charge": -0.63, "hydrogen_bonds_accepted": 1, "angle_from_the_leaving_atom": 90}]}, {"point": "saddle 2", "what": "Between the two ends of its descents, Si2–O10 breaks.", "unstable_mode_per_cm": "152i", "that_mode_mostly_changes": ["Si2–O10"], "free_energy_at_25_C_kJ_per_mol": {"ωB97M-V": 34.8, "PBE0-D3(BJ)": 39.7, "r²SCAN-D4": 31.3, "LC-ωPBE-D3(BJ)": 45.2, "ωB97M-V in C-PCM": 32.4}, "energy_without_thermal_terms_by_ωB97M-V_kJ_per_mol": -39.6, "centre": "Si2", "centre's_charge": 1.81, "centre's_neighbours": [{"atoms": "Si2–O10", "group": "O(Si), which leaves", "length_ang": 2.215, "bond_order": 0.26, "charge": -1.05, "hydrogen_bonds_accepted": 1}, {"atoms": "Si2–C1", "group": "CH₃", "length_ang": 1.849, "bond_order": 0.84, "charge": -0.9, "angle_from_the_leaving_atom": 83}, {"atoms": "Si2–O3", "group": "O(Si)", "length_ang": 1.688, "bond_order": 0.67, "charge": -1.0, "hydrogen_bonds_accepted": 1, "angle_from_the_leaving_atom": 85}, {"atoms": "Si2–O11", "group": "O(Si)", "length_ang": 1.674, "bond_order": 0.69, "charge": -1.01, "hydrogen_bonds_accepted": 0, "angle_from_the_leaving_atom": 86}, {"atoms": "Si2–F12", "group": "F", "length_ang": 1.68, "bond_order": 0.53, "charge": -0.64, "hydrogen_bonds_accepted": 0, "angle_from_the_leaving_atom": 178}]}, {"point": "the products' complex", "molecules": "Si₄CH₈O₇F⁻ + 2 H₂O", "free_energy_at_25_C_kJ_per_mol": {"ωB97M-V": -26.4, "PBE0-D3(BJ)": -24.6, "r²SCAN-D4": -36.5, "LC-ωPBE-D3(BJ)": -17.4, "ωB97M-V in C-PCM": -32.7}, "energy_without_thermal_terms_by_ωB97M-V_kJ_per_mol": -103.0, "centre": "Si2", "centre's_charge": 1.8, "centre's_neighbours": [{"atoms": "Si2–O10", "group": "OH(Si), which leaves", "length_ang": 4.712, "bond_order": 0, "charge": -0.94, "hydrogen_bonds_accepted": 0}, {"atoms": "Si2–C1", "group": "CH₃", "length_ang": 1.868, "bond_order": 0.78, "charge": -0.92}, {"atoms": "Si2–O3", "group": "O(Si)", "length_ang": 1.694, "bond_order": 0.65, "charge": -1.01, "hydrogen_bonds_accepted": 0}, {"atoms": "Si2–O11", "group": "O(Si)", "length_ang": 1.82, "bond_order": 0.5, "charge": -1.04, "hydrogen_bonds_accepted": 0}, {"atoms": "Si2–F12", "group": "F", "length_ang": 1.774, "bond_order": 0.43, "charge": -0.64, "hydrogen_bonds_accepted": 1}, {"atoms": "Si2–O13", "group": "OH", "length_ang": 1.7, "bond_order": 0.68, "charge": -0.87, "hydrogen_bonds_accepted": 1}]}], "barrier": {"at_25_C_kJ_per_mol": {"ωB97M-V": 42.0, "PBE0-D3(BJ)": 49.1, "r²SCAN-D4": 40.9, "LC-ωPBE-D3(BJ)": 48.5, "ωB97M-V in C-PCM": 47.3}, "range_over_the_methods_kJ_per_mol": 8.2, "that_range_as_percent_of_ωB97M-V's_barrier": 20, "by_ωB97M-V_it_runs": "from the separate reactants to saddle 1", "its_parts_by_ωB97M-V_kJ_per_mol": {"energy_in_a_vacuum": -61.7, "the_continuum": 39.8, "zero_point_energy": 8.0, "thermal_enthalpy": 0.4, "minus_T_times_entropy": 55.5}, "the_same_rise_by_the_structures'_B3LYP-D4_kJ_per_mol": 44.5}, "rates": [{"celsius": 25, "barrier_by_ωB97M-V_kJ_per_mol": 42.0, "log10_of_the_rate_per_second_with_1_mol_per_L_of_etchant": {"ωB97M-V": 5.4, "PBE0-D3(BJ)": 4.2, "r²SCAN-D4": 5.6, "LC-ωPBE-D3(BJ)": 4.3, "ωB97M-V in C-PCM": 4.5}, "log10_of_the_dilute_rate_constant_from_the_separate_reactants_by_ωB97M-V_L_per_mol_s": 5.4}, {"celsius": 80, "barrier_by_ωB97M-V_kJ_per_mol": 52.5, "log10_of_the_rate_per_second_with_1_mol_per_L_of_etchant": {"ωB97M-V": 5.1, "PBE0-D3(BJ)": 4.0, "r²SCAN-D4": 5.2, "LC-ωPBE-D3(BJ)": 4.1, "ωB97M-V in C-PCM": 4.3}}], "net_reaction": {"about": "That bond's reaction with the neutral reagent, between separate molecules in the continuum with no explicit water, each at 1 mol/L but for water, which is pure. Against eight measured equilibria, ωB97M-V's net reactions are 28 kJ/mol (109%) too favourable for the four in which HF replaces a borate's OH, and 6 (47%) off on average for the rest. Against the NBS tables (Wagman et al., J. Phys. Chem. Ref. Data 11, Suppl. 2, 1982), ωB97M-V in SMD hydrates a lone HF 14 kJ/mol (43%) too weakly, and a water 4 kJ/mol (16%) too strongly, which by itself makes the side with HF too high.", "smiles": "C[Si]12O[SiH]3O[SiH](O[SiH](O3)O1)O2 + F >> C[Si]1(F)O[SiH]2O[SiH](O)O[SiH](O2)O1", "free_energy_at_25_C_kJ_per_mol": {"ωB97M-V": -74.3, "PBE0-D3(BJ)": -76.3, "r²SCAN-D4": -83.4, "LC-ωPBE-D3(BJ)": -71.8, "CCSD(T)": -77.0, "ωB97M-V in C-PCM": -72.8}, "energy_without_thermal_terms_by_ωB97M-V_kJ_per_mol": -106.9}, "starts_in_the_search": 10442, "series": ["SiR with three bridges to the cage Si₄O₆, in which what changes is the group R on the centre", "Si(CH₃)–O at a corner of the cage Si₄O₆, whose other corners bear H with each etchant"], "structures_ang": {"the separate cluster": ["C -1.206 2.587 0.229", "Si -0.441 0.945 0.084", "O -0.350 0.351 -1.473", "Si 0.327 -1.135 -1.731", "O 1.835 -1.046 -1.043", "Si 1.935 -0.588 0.550", "O 0.963 -1.664 1.360", "Si -0.617 -1.805 0.868", "O -0.523 -2.171 -0.749", "O -1.221 -0.267 0.925", "O 1.133 0.857 0.632", "H -1.220 2.907 1.283", "H -2.241 2.558 -0.146", "H -0.637 3.324 -0.358", "H 0.347 -1.543 -3.128", "H 3.298 -0.538 1.058", "H -1.383 -2.772 1.640"], "the reactants' complex": ["C 1.288 1.147 2.368", "Si -0.158 0.803 1.326", "O -0.473 -0.823 1.095", "Si -1.760 -1.273 0.154", "O -1.498 -0.510 -1.302", "Si -1.293 1.142 -1.291", "O -2.636 1.729 -0.519", "Si -2.983 1.154 0.999", "O -3.066 -0.494 0.811", "O -1.605 1.412 1.877", "O -0.044 1.398 -0.233", "F 2.580 -1.402 -1.628", "O 2.683 1.179 -1.339", "O 2.015 -2.375 0.717", "O 0.467 -1.907 -3.056", "H 2.188 0.703 1.916", "H 1.438 2.233 2.464", "H 1.145 0.716 3.371", "H -1.928 -2.713 0.031", "H -1.073 1.707 -2.613", "H -4.180 1.736 1.587", "H 1.807 1.400 -0.980", "H 2.653 0.188 -1.452", "H 1.180 -1.937 0.953", "H 2.237 -2.004 -0.182", "H 1.278 -1.712 -2.508", "H -0.262 -1.494 -2.565"], "saddle 1": ["C 1.442 0.806 1.887", "Si -0.016 0.473 0.828", "O -0.667 -1.065 0.699", "Si -2.129 -1.291 -0.017", "O -2.022 -0.501 -1.481", "Si -1.631 1.120 -1.466", "O -2.756 1.817 -0.468", "Si -2.843 1.209 1.080", "O -3.214 -0.401 0.866", "O -1.311 1.238 1.653", "O -0.198 1.208 -0.667", "F 1.719 -0.633 -0.431", "O 3.011 1.347 -1.553", "O 2.500 -2.685 0.982", "O 0.645 -1.717 -2.569", "H 2.210 1.354 1.324", "H 1.141 1.401 2.761", "H 1.888 -0.138 2.232", "H -2.511 -2.690 -0.156", "H -1.602 1.708 -2.799", "H -3.821 1.906 1.906", "H 2.369 2.071 -1.574", "H 2.521 0.599 -1.120", "H 2.204 -1.892 0.461", "H 2.337 -2.442 1.905", "H 1.031 -1.305 -1.753", "H -0.298 -1.496 -2.529"], "intermediate 1": ["C -2.124 -0.451 1.361", "Si -0.674 -0.698 0.219", "O -0.202 0.342 -1.065", "Si 1.353 0.495 -1.557", "O 2.177 1.246 -0.333", "Si 2.027 0.503 1.157", "O 2.715 -1.000 0.928", "Si 1.947 -1.950 -0.193", "O 1.967 -1.053 -1.599", "O 0.376 -2.032 0.250", "O 0.442 0.262 1.383", "F -1.715 -1.542 -0.916", "O -1.525 2.887 -0.647", "O -0.750 2.659 2.048", "O -0.558 -2.504 -3.201", "H -2.746 -1.357 1.401", "H -1.829 -0.163 2.378", "H -2.757 0.353 0.947", "H 1.493 1.183 -2.835", "H 2.716 1.258 2.202", "H 2.584 -3.251 -0.356", "H -1.319 2.905 0.314", "H -1.136 2.040 -0.937", "H -0.361 1.765 1.887", "H -1.485 2.506 2.661", "H 0.370 -2.240 -3.109", "H -0.986 -2.163 -2.387"], "saddle 2": ["C -1.896 -1.944 -0.481", "Si -0.589 -1.494 0.747", "O 0.983 -1.038 0.336", "Si 1.870 0.104 1.121", "O 1.475 -0.041 2.726", "Si -0.123 0.145 3.154", "O -0.565 1.609 2.538", "Si -0.379 1.794 0.879", "O 1.283 1.578 0.660", "O -1.117 0.576 0.161", "O -0.925 -1.013 2.315", "F -0.155 -3.065 1.157", "O 2.407 2.003 -2.018", "O -1.311 0.798 -2.477", "O 1.143 -0.451 -2.565", "H -2.785 -1.308 -0.371", "H -1.503 -1.789 -1.498", "H -2.182 -3.000 -0.380", "H 3.302 -0.029 0.877", "H -0.329 0.053 4.595", "H -0.743 3.159 0.487", "H 2.024 1.140 -2.296", "H 2.073 2.105 -1.108", "H -2.057 0.258 -2.775", "H -1.299 0.703 -1.479", "H 0.243 -0.051 -2.647", "H 1.154 -0.803 -1.656"], "the products' complex": ["C -0.579 2.800 1.728", "Si -0.006 1.427 0.598", "O -1.181 0.425 -0.099", "Si -1.876 -1.021 0.120", "O -1.693 -1.405 1.721", "Si -0.122 -1.221 2.257", "O 0.741 -2.250 1.278", "Si 0.409 -2.873 -0.215", "O -1.010 -2.168 -0.695", "O 1.591 -2.587 -1.284", "O 0.292 0.307 2.002", "F -0.145 2.440 -0.852", "O 1.619 1.221 0.141", "O -0.324 1.117 -3.203", "O 1.955 -0.151 -2.208", "H -0.859 3.720 1.197", "H -1.447 2.453 2.313", "H 0.214 3.041 2.454", "H -3.275 -1.043 -0.301", "H 0.010 -1.642 3.653", "H 0.245 -4.327 -0.115", "H 1.166 0.169 -2.703", "H -1.114 0.555 -3.188", "H 2.091 0.676 0.788", "H 1.727 -1.660 -1.655", "H 1.921 0.385 -1.378", "H -0.350 1.610 -2.351"]}, "run_times": ["search by a learned potential (OrbMol-v2) plus a model of solvation (27 atoms): 829 s on 32 vCPUs (AMD EPYC).", "convergence of saddles, with the descents to their ends, by B3LYP-D4 in C-PCM water, in PySCF, 2 runs (27 atoms): 1,005 to 1,031 s each on 16 vCPUs (AMD EPYC, Intel Xeon).", "relaxation of the lowest candidates by B3LYP-D4 in C-PCM water, in PySCF, 4 runs (27 atoms): 71 to 738 s each on 16 vCPUs (AMD EPYC, Intel Xeon).", "vibrations by B3LYP-D4 in C-PCM water, in PySCF, 5 runs (27 atoms): 482 to 1,115 s each on 32 vCPUs (AMD EPYC, Intel Xeon).", "search by a learned potential (OrbMol-v2) plus a model of solvation, 3 runs (10 to 19 atoms): 68 to 170 s each on 16 vCPUs (AMD EPYC, Intel Xeon).", "relaxation of the lowest candidates by B3LYP-D4 in C-PCM water, in PySCF, 2 runs (17 to 19 atoms): 97 to 224 s each on 8 vCPUs (AMD EPYC, Intel Xeon).", "vibrations by B3LYP-D4 in C-PCM water, in PySCF, 2 runs (17 to 19 atoms): 527 to 733 s each on 16 vCPUs (AMD EPYC).", "relaxation of the lowest candidates by B3LYP-D4 in C-PCM water, in PySCF, 2 runs (2 to 10 atoms): 12 to 149 s each on 4 vCPUs (AMD EPYC, Intel Xeon).", "vibrations by B3LYP-D4 in C-PCM water, in PySCF, 2 runs (2 to 10 atoms): 7 to 75 s each on 4 vCPUs (AMD EPYC, Intel Xeon).", "search by a learned potential (OrbMol-v2) plus a model of solvation (2 atoms): 11 s on 4 vCPUs (AMD EPYC).", "def2-TZVPD single points in PySCF, in four functionals in SMD water, and in ωB97M-V also in C-PCM and a vacuum, 5 runs (27 atoms): 669 to 843 s each on 8 vCPUs (AMD EPYC, Intel Xeon).", "def2-TZVPD single points in PySCF, in four functionals in SMD water, and in ωB97M-V also in C-PCM and a vacuum, 4 runs (2 to 19 atoms): 11 to 946 s each on 4 vCPUs (AMD EPYC, Intel Xeon)."]}